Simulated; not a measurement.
{"material": "amorphous SiO₂/largely crystalline HfO₂ with an oxide layer of 75% P and 25% Pa", "family": "dipole layers between amorphous silica and largely crystalline hafnia", "design": {"dopant": "P", "codopant": "Pa", "share": 25}, "added_cations_1e14_per_cm2": {"P": 5.44, "Pa": 1.81}, "method": "Learned potentials made this structure. NEP89 quenched the two films, and PET-MAD relaxed them, and then, with every mass set to 25 u, melted the middle of the stack at 5000 K, held it at 3200 K for 4.5 ps, cooled it to 1400 K in 9 ps and then to 100 K, and relaxed it. r²SCAN at 500 eV (PAW, Γ point, dipole correction) then relaxed it for up to 12 steps, towards 0.12 eV/Å. Atoms tagged 0 stayed where the potentials put them, and those tagged 2 moved as one body. The undoped stacks' and crystalline oxides' values were calculated beforehand in the DFT code, with the same PAW files. A threshold shift is the vacuum step of a blank, which is the same stack with a layer of HfO₂, less this stack's. In trials with P alone, no chain of bonds joined the silica to the hafnia in 3 of 16 cells. The shift of such a cell is that of two separate faces with the oxide between them, and not of a bonded gate stack.", "check_against_measurements": "This method missed its check: for six elements, differences between mean shifts were 0.32 V off, where 0.25 was allowed and predicting no change gives 0.44. That supports a large change's direction, and not its size. The other quantities are unchecked. No measured shift was compared for P. No measured shift was compared for Pa.", "limits": "There is no silicon channel, gate metal or fixed charge, and the layer was put at the interface by hand. The potentials have no explicit long-range electrostatics. PET-MAD's energies favour large dipoles more than r²SCAN's do, so it probably exaggerates differences between layers. The slab's free faces can set its gap. The melt's height is fixed by an assumed volume for each oxide, which the added thickness mostly repeats.", "note": "This is one small glass. Its step scatters from glass to glass by 0.6 to 1.2 V, depending on the layer, so only the mean of many is a prediction. A state's shares are as the DFT code divides it among the atoms, and another division would give other shares.", "zero_of_the_shifts": "The blank only adds HfO₂ to HfO₂, which should shift nothing, yet its vacuum step lies 0.26 ± 0.05 V from that of the stack with no layer, for an unknown cause. So the zero of these shifts is unsure by about that much, and those from the blank were mostly more negative than the measured ones.", "threshold_shift_of_all_cells_V": {"mean": -0.594, "standard_error": 0.094, "cells": 126, "mean_from_the_stack_with_no_layer": -0.326}, "r2SCAN": {"vacuum_step_hafnia_less_silica_eV": -0.881, "slab_gap_eV": 2.852, "highest_filled_state_shares": {"O": 0.94, "Si": 0.0, "Hf": 0.06, "P": 0.0, "Pa": 0.0}, "lowest_empty_state_shares": {"O": 0.08, "Si": 0.0, "Hf": 0.0, "P": 0.0, "Pa": 0.92}, "threshold_shift_V": -0.085, "largest_force_left_eV_per_angstrom": 0.1, "dopants": {"P": {"effective_coordination_number": 3.95, "oxygen_bond_angstrom": 1.535, "share_of_its_oxygens_on_Si": 0.12, "share_of_its_oxygens_on_Hf": 0.71}, "Pa": {"effective_coordination_number": 5.02, "oxygen_bond_angstrom": 2.148, "share_of_its_oxygens_on_Si": 0.18, "share_of_its_oxygens_on_Hf": 0.45}}, "Si_O_Si_bridges": 45, "oxygens_on_one_Si": 6, "O_O_bonds": 0}, "HSE06_on_that_structure": {"vacuum_step_hafnia_less_silica_eV": -0.943, "slab_gap_eV": 4.397}, "structure_from_the_learned_potentials": {"cell_angstrom": [10.5, 10.5, 30.0], "elements": "O Si Si Si O O O Si O O O O O O O Si O O Si Si O O Si O O Si O O Si O Si O Si O Si O O O Si O O O O O Si Si O O O Si O O O O Si O O Si O O O O O Si O Si O Si Si Si O O O O Hf O O O Hf Hf O Hf O Hf Hf O O Hf O O O O Hf O O O O Hf Hf O O O Hf O O Hf O O O O Hf O Hf Hf O O Hf Hf Hf O O O O O O O O O Hf O O Hf Hf Hf Hf O O O O Hf O O O O O P O P O P O O P O O O P O O O O O O O P O Pa Pa O O O O", "tags": "0001010110010101001110110111000101111000000100001001010101111010110001011212121111122222121211121222222211212221121212112122121111212212112221111111111111111111111111111111", "positions_angstrom": [[7.743, 0.365, 5.457], [9.655, 6.299, 8.076], [7.18, 1.645, 6.332], [8.409, 6.822, 10.937], [1.966, 5.513, 5.659], [2.764, 4.071, 9.55], [10.245, 7.582, 7.291], [2.721, 9.561, 10.18], [2.379, 0.606, 10.582], [6.762, 8.245, 5.263], [7.498, 1.3, 7.91], [10.327, 0.376, 10.721], [8.402, 5.485, 7.425], [6.322, 9.513, 12.266], [0.429, 5.288, 7.997], [10.12, 0.335, 12.35], [3.124, 0.401, 6.684], [3.268, 7.054, 7.421], [1.446, 8.41, 12.815], [1.782, 3.991, 10.795], [6.854, 6.446, 10.782], [9.973, 4.476, 5.706], [5.272, 6.409, 11.006], [4.744, 7.5, 12.074], [5.882, 6.712, 7.25], [3.388, 9.769, 14.464], [8.547, 8.351, 11.42], [7.337, 10.191, 9.995], [1.796, 0.036, 7.553], [5.55, 1.588, 6.133], [4.544, 6.226, 8.008], [2.03, 8.552, 11.275], [3.195, 3.532, 8.1], [9.21, 6.694, 9.552], [0.099, 5.656, 12.467], [0.214, 1.617, 13.1], [9.053, 5.841, 12.037], [1.057, 1.199, 8.448], [6.973, 10.341, 8.459], [4.412, 6.795, 5.123], [4.245, 4.676, 7.626], [9.366, 8.758, 5.271], [4.045, 2.17, 8.209], [4.87, 4.896, 11.486], [7.913, 9.271, 5.852], [8.308, 4.665, 6.028], [7.144, 5.593, 5.224], [2.264, 9.379, 8.599], [2.744, 3.722, 12.106], [2.872, 6.86, 5.844], [5.365, 10.351, 8.101], [4.58, 6.564, 9.573], [7.734, 9.245, 7.5], [4.316, 9.43, 10.444], [6.051, 6.814, 5.638], [0.784, 2.764, 10.572], [7.751, 3.126, 6.002], [7.698, 9.72, 11.499], [0.36, 9.575, 13.009], [2.524, 8.449, 14.045], [5.953, 7.037, 17.752], [1.903, 3.441, 7.088], [0.934, 5.3, 11.109], [0.908, 4.65, 6.565], [3.972, 10.099, 12.977], [4.807, 9.143, 11.967], [0.64, 10.018, 6.582], [0.274, 8.526, 6.091], [4.538, 0.976, 7.251], [0.992, 1.262, 10.056], [1.712, 7.989, 5.453], [8.513, 0.241, 12.435], [5.604, 5.05, 19.066], [2.083, 5.733, 23.055], [6.953, 0.404, 19.08], [10.056, 2.238, 22.849], [5.994, 7.205, 21.107], [2.084, 9.234, 23.058], [4.491, 2.244, 20.777], [4.444, 5.618, 20.791], [5.751, 2.191, 19.172], [9.815, 5.669, 20.779], [0.416, 9.667, 16.728], [3.55, 9.232, 24.456], [6.214, 0.489, 23.354], [7.329, 2.241, 23.056], [4.802, 5.739, 22.872], [6.214, 7.487, 23.354], [8.693, 7.344, 21.01], [4.845, 0.486, 24.828], [2.256, 2.212, 18.298], [7.66, 3.989, 24.873], [9.829, 9.114, 20.832], [8.626, 4.059, 20.864], [0.613, 3.989, 21.305], [7.327, 9.239, 23.059], [2.45, 0.251, 15.318], [3.55, 2.232, 24.456], [8.806, 2.238, 24.437], [10.099, 7.488, 24.803], [7.658, 0.49, 24.871], [10.055, 5.737, 22.849], [3.548, 5.733, 24.454], [4.801, 9.238, 22.873], [8.883, 8.15, 17.11], [9.952, 2.386, 20.778], [2.402, 7.482, 24.872], [3.355, 0.619, 20.717], [2.402, 3.983, 24.872], [4.845, 7.484, 24.829], [0.97, 0.483, 23.337], [3.434, 3.961, 20.737], [1.954, 7.504, 19.261], [0.97, 3.982, 23.334], [3.412, 7.523, 20.771], [2.401, 0.482, 24.877], [7.209, 3.672, 19.48], [8.806, 5.736, 24.436], [2.117, 0.251, 17.348], [5.985, 3.978, 21.228], [10.1, 3.984, 24.805], [0.781, 7.625, 21.138], [10.097, 0.487, 24.804], [4.845, 3.986, 24.83], [7.998, 9.432, 20.054], [4.802, 2.239, 22.873], [5.168, 1.657, 15.587], [4.665, 5.027, 16.696], [4.363, 9.442, 20.741], [1.264, 7.064, 17.195], [2.084, 2.231, 23.058], [7.145, 7.624, 19.584], [0.969, 7.484, 23.334], [8.805, 9.237, 24.436], [4.706, 3.588, 15.192], [7.328, 5.738, 23.057], [9.018, 2.881, 15.344], [5.673, 9.216, 19.271], [7.66, 7.487, 24.871], [6.214, 3.988, 23.355], [10.055, 9.237, 22.849], [0.608, 5.859, 19.268], [0.196, 0.486, 21.087], [8.167, 1.842, 19.903], [0.279, 4.549, 13.606], [4.962, 5.905, 17.892], [8.392, 5.876, 18.965], [5.178, 0.358, 16.382], [2.692, 3.057, 15.1], [4.13, 4.189, 12.649], [2.501, 9.321, 18.752], [7.729, 3.544, 17.447], [0.942, 2.827, 17.795], [8.711, 5.263, 15.891], [0.696, 7.025, 13.014], [6.52, 0.138, 17.038], [9.728, 9.346, 17.61], [4.117, 0.434, 17.469], [0.543, 1.685, 16.791], [10.418, 8.68, 18.917], [0.917, 4.106, 16.93], [4.004, 5.106, 13.854], [4.882, 2.982, 13.158], [10.414, 2.994, 18.883], [8.018, 3.864, 15.961], [4.772, 9.662, 15.413], [10.039, 6.137, 17.374], [0.716, 2.827, 14.755], [6.724, 3.932, 15.17], [5.905, 0.471, 21.201], [3.641, 6.283, 18.631], [8.905, 0.048, 17.996]]}, "structure_after_r2SCAN": {"cell_angstrom": [10.5, 10.5, 30.0], "elements": "O Si Si Si O O O Si O O O O O O O Si O O Si Si O O Si O O Si O O Si O Si O Si O Si O O O Si O O O O O Si Si O O O Si O O O O Si O O Si O O O O O Si O Si O Si Si Si O O O O Hf O O O Hf Hf O Hf O Hf Hf O O Hf O O O O Hf O O O O Hf Hf O O O Hf O O Hf O O O O Hf O Hf Hf O O Hf Hf Hf O O O O O O O O O Hf O O Hf Hf Hf Hf O O O O Hf O O O O O P O P O P O O P O O O P O O O O O O O P O Pa Pa O O O O", "tags": "0001010110010101001110110111000101111000000100001001010101111010110001011212121111122222121211121222222211212221121212112122121111212212112221111111111111111111111111111111", "positions_angstrom": [[7.743, 0.365, 5.457], [9.655, 6.299, 8.076], [7.18, 1.645, 6.332], [8.359, 6.712, 10.916], [1.966, 5.513, 5.659], [2.733, 4.071, 9.54], [10.245, 7.582, 7.291], [2.659, 9.496, 10.193], [2.319, 0.538, 10.615], [6.762, 8.245, 5.263], [7.498, 1.3, 7.91], [10.266, 0.383, 10.723], [8.402, 5.485, 7.425], [6.244, 9.484, 12.247], [0.429, 5.288, 7.997], [10.07, 0.314, 12.352], [3.124, 0.401, 6.684], [3.268, 7.054, 7.421], [1.321, 8.306, 12.742], [1.782, 3.942, 10.804], [6.819, 6.316, 10.7], [9.973, 4.476, 5.706], [5.253, 6.285, 11.015], [4.748, 7.385, 12.084], [5.882, 6.712, 7.25], [3.277, 9.404, 14.479], [8.439, 8.225, 11.461], [7.336, 10.128, 9.991], [1.796, 0.036, 7.553], [5.55, 1.588, 6.133], [4.544, 6.226, 8.008], [1.916, 8.444, 11.208], [3.195, 3.532, 8.1], [9.213, 6.691, 9.553], [-0.01, 5.561, 12.487], [0.052, 1.627, 13.142], [8.966, 5.636, 11.949], [1.057, 1.199, 8.448], [6.973, 10.341, 8.459], [4.412, 6.795, 5.123], [4.245, 4.676, 7.626], [9.366, 8.758, 5.271], [4.045, 2.17, 8.209], [4.898, 4.786, 11.58], [7.913, 9.271, 5.852], [8.308, 4.665, 6.028], [7.144, 5.593, 5.224], [2.264, 9.379, 8.599], [2.764, 3.592, 12.061], [2.872, 6.86, 5.844], [5.365, 10.351, 8.101], [4.539, 6.472, 9.591], [7.734, 9.245, 7.5], [4.243, 9.336, 10.475], [6.051, 6.814, 5.638], [0.764, 2.736, 10.564], [7.751, 3.126, 6.002], [7.642, 9.627, 11.505], [0.421, 9.613, 12.996], [2.428, 8.124, 13.934], [5.582, 6.56, 17.795], [1.903, 3.441, 7.088], [0.955, 5.239, 11.21], [0.908, 4.65, 6.565], [3.862, 9.894, 13.033], [4.748, 9.028, 11.985], [0.64, 10.018, 6.582], [0.274, 8.526, 6.091], [4.538, 0.976, 7.251], [0.962, 1.23, 10.06], [1.712, 7.989, 5.453], [8.476, 0.123, 12.451], [5.263, 4.587, 19.14], [1.563, 5.193, 23.124], [6.506, -0.137, 19.193], [9.536, 1.698, 22.918], [5.538, 6.657, 21.199], [1.564, 8.693, 23.127], [3.99, 1.725, 20.852], [4.005, 5.097, 20.86], [5.277, 1.633, 19.237], [9.424, 5.195, 20.824], [0.213, 9.31, 16.932], [3.03, 8.692, 24.525], [5.694, -0.051, 23.423], [6.81, 1.7, 23.126], [4.282, 5.198, 22.941], [5.694, 6.947, 23.423], [8.237, 6.83, 21.142], [4.325, -0.054, 24.898], [2.064, 1.743, 18.375], [7.14, 3.449, 24.942], [9.404, 8.585, 20.895], [8.206, 3.602, 20.756], [0.132, 3.469, 21.363], [6.807, 8.698, 23.128], [2.324, -0.241, 15.436], [3.03, 1.692, 24.525], [8.287, 1.697, 24.506], [9.579, 6.947, 24.872], [7.138, -0.05, 24.94], [9.535, 5.196, 22.918], [3.029, 5.192, 24.523], [4.282, 8.698, 22.942], [8.702, 7.806, 16.941], [9.507, 1.859, 20.83], [1.882, 6.942, 24.941], [2.854, 0.119, 20.846], [1.882, 3.442, 24.941], [4.325, 6.944, 24.898], [0.45, -0.058, 23.406], [2.975, 3.459, 20.778], [1.591, 7.014, 19.327], [0.45, 3.442, 23.403], [2.965, 6.982, 20.87], [1.881, -0.058, 24.946], [6.713, 3.071, 19.552], [8.287, 5.196, 24.505], [1.928, -0.204, 17.425], [5.515, 3.415, 21.291], [9.58, 3.444, 24.874], [0.317, 7.082, 21.21], [9.577, -0.053, 24.873], [4.325, 3.446, 24.899], [7.588, 8.908, 20.12], [4.283, 1.699, 22.942], [4.827, 1.267, 15.733], [4.322, 4.523, 16.781], [3.863, 8.935, 20.785], [0.975, 6.649, 17.277], [1.564, 1.691, 23.127], [6.715, 7.113, 19.714], [0.449, 6.943, 23.403], [8.286, 8.696, 24.506], [4.429, 3.187, 15.216], [6.809, 5.198, 23.126], [8.709, 2.309, 15.469], [5.254, 8.679, 19.365], [7.14, 6.947, 24.94], [5.694, 3.448, 23.424], [9.535, 8.697, 22.918], [0.25, 5.362, 19.319], [-0.26, -0.048, 21.177], [7.704, 1.296, 20.027], [0.158, 4.518, 13.695], [4.607, 5.427, 17.962], [8.127, 5.639, 18.932], [4.968, -0.081, 16.443], [2.385, 2.775, 15.062], [4.121, 4.02, 12.683], [2.214, 8.853, 18.935], [7.44, 3.073, 17.581], [0.726, 2.328, 17.882], [8.57, 4.666, 15.976], [0.376, 7.042, 12.927], [6.318, -0.244, 17.097], [9.454, 8.928, 17.677], [3.93, -0.192, 17.552], [0.449, 1.316, 16.719], [10.027, 8.094, 18.961], [0.63, 3.68, 17.145], [3.924, 4.853, 13.935], [4.81, 2.758, 13.159], [10.168, 2.243, 18.947], [7.752, 3.342, 16.09], [4.675, 9.265, 15.399], [9.702, 5.827, 17.468], [0.372, 2.753, 14.883], [6.462, 3.487, 15.314], [5.41, -0.061, 21.254], [3.286, 5.792, 18.697], [8.629, -0.422, 18.158]]}, "run_times": ["melt and quench of 2 cells with the learned potential PET-MAD, 64 runs (172 atoms): 2,131 to 17,304 s each on 4 vCPUs (AMD EPYC, Intel Xeon).", "r²SCAN relaxation, 128 runs (172 atoms): 285 to 2,963 s each on 16 vCPUs (AMD EPYC, Intel Xeon).", "HSE06 single point, 4 runs (172 atoms): 396 to 627 s each on 16 vCPUs (AMD EPYC)."]}